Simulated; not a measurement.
{"material": "amorphous Al₃₉Hf₃₇Zr₂₄ oxide", "nominal_atomic_percent": {"Al": 13.9, "Hf": 13.19, "O": 64.35, "Zr": 8.56}, "how_its_cells_were_made": "The learned potential PET-MAD-S 1.6 cooled 6 melts of about 100 atoms (starting temperature 4200 to 4500 K) at 92 to 98 K/ps, with its pressure corrected to DFT's, to 45% of their starting temperature, and then to 300 K in a few ps. VASP, in r²SCAN+rVV10 without spin, then relaxed each glass's atoms and volume at 0 K. Springs kept the hot anions from pairing. So fast a quench leaves more disorder than a real glass has, and the composition may really crystallise or unmix.", "cell": "Number 3 of 6. One cell's values scatter about the glass's.", "atoms_in_the_cell": {"Al": 14, "Hf": 13, "O": 65, "Zr": 9}, "structure": {"method": "A learned potential's quench, last relaxed in r²SCAN+rVV10 by our DFT code.", "cubic_cell_side_angstrom": 10.491, "positions_angstrom": {"Al": [[10.4, 7.97, 4.63], [9.82, 3.73, 5.51], [0.28, 9.58, 2.43], [10.42, 2.11, 9.67], [4.89, 0.97, 5.31], [9.08, 1.19, 3.95], [10.08, 9.44, 9.59], [1.03, 7.74, 7.77], [2.25, 6.6, 5.33], [6.5, 4.8, 0.25], [1.39, 1.89, 2.6], [6.47, 2.64, 2.75], [8.42, 4.43, 3.05], [2.08, 9.47, 5.67]], "Hf": [[5.48, 8.49, 0.7], [4.37, 1.22, 1.09], [0.67, 5.32, 2.51], [2.57, 10.3, 8.85], [1.78, 2.06, 6.03], [1.15, 4.84, 8.17], [4.97, 8.62, 6.21], [7.65, 3.23, 8.01], [6.66, 0.14, 8.39], [3.78, 3.6, 4.05], [5.99, 6.33, 2.94], [9.52, 0.54, 7.01], [8.52, 7.57, 7.68]], "O": [[7.61, 1.3, 7.01], [3.86, 2.52, 5.86], [1.03, 0.25, 6.4], [8.1, 2.69, 3.42], [9.72, 9.52, 0.89], [10.47, 0.86, 2.8], [1.24, 3.4, 1.73], [6.17, 2.03, 9.02], [7.06, 8.15, 2.34], [4.22, 7.5, 9.89], [0.42, 6.86, 1.11], [7.35, 6.07, 7.65], [0.9, 6.62, 4.03], [9.53, 8.36, 3.09], [3.57, 2.23, 10.03], [8.84, 7.75, 5.59], [1.42, 8.48, 9.39], [7.96, 0.17, 2.9], [4.0, 3.16, 1.99], [10.1, 9.07, 7.77], [9.27, 2.01, 0.46], [5.38, 2.06, 3.97], [2.0, 2.48, 4.1], [4.97, 6.69, 6.86], [2.62, 1.52, 7.82], [10.32, 6.37, 7.95], [1.06, 8.0, 6.02], [9.67, 2.42, 8.08], [6.12, 7.47, 4.77], [8.66, 0.1, 9.03], [4.91, 9.95, 2.06], [7.71, 4.22, 9.68], [2.29, 5.74, 9.71], [6.6, 6.54, 0.74], [2.71, 5.04, 4.74], [5.9, 9.97, 4.92], [6.63, 4.33, 2.04], [3.09, 9.13, 7.26], [4.26, 7.54, 2.17], [8.88, 7.87, 9.72], [10.02, 4.32, 3.9], [3.16, 4.15, 8.04], [2.59, 5.58, 1.75], [1.86, 8.93, 1.69], [5.25, 4.98, 4.27], [4.85, 4.69, 10.05], [4.1, 10.16, 10.09], [5.04, 0.53, 7.11], [8.89, 10.31, 5.18], [10.0, 1.99, 5.36], [5.83, 3.92, 7.15], [8.3, 4.16, 6.22], [0.72, 0.49, 9.52], [3.35, 8.02, 4.88], [7.65, 5.69, 4.01], [1.05, 3.48, 9.66], [6.35, 1.71, 1.28], [2.69, 0.79, 2.14], [6.75, 8.81, 7.43], [1.19, 9.36, 4.03], [2.32, 6.42, 7.27], [6.73, 9.81, 10.37], [0.84, 3.86, 6.45], [3.35, 0.08, 4.91], [9.15, 5.41, 1.78]], "Zr": [[6.61, 5.48, 5.88], [3.28, 9.33, 3.11], [7.6, 8.99, 4.21], [4.12, 5.93, 8.5], [4.43, 2.56, 8.01], [8.1, 0.56, 0.91], [2.4, 7.28, 0.63], [2.8, 3.96, 0.36], [8.86, 7.37, 1.17]]}}, "density": {"method": "The volume that VASP's r²SCAN+rVV10 gave after the learned potential's quench.", "known_error": "It was 4% from the measured density (root mean square) in 45 oxide glasses and dense films.", "g_per_cm3": 6.56}, "thermal_conductivity": {"method": "Calculated by the harmonic theory of Allen and Feldman, in r²SCAN+rVV10 without spin, by our plane-wave PAW DFT code. That relaxed the cell's atoms again at its volume, to 0.003 eV/Å, and found its force constants by perturbation theory, at 500 eV and Γ. They were interpolated to 4×4×4 wavevectors, with the long-ranged forces of the Born charges. A mode's diffusivity sums its couplings to the others by the heat flux, and we gave that sum's delta function a Gaussian's standard deviation of 1.3 meV, which is four spacings of the lower half of the modes. The modes have Bose–Einstein statistics, and the structure is frozen at every temperature. Anharmonicity, the long free paths of sound waves, any electrons' heat and a film's interfaces are left out.", "known_error": "It usually reads low, and it failed its check on films. For about 55 bulk oxide glasses at room temperature, it gave a median 0.8 of the measured value, and 0.65 to 1.1 for eight in ten. About a quarter of those were measured as diffusivities, which we multiplied by our own heat capacities. For 19 oxide and nitride films the median was 0.8 too, but that range was 0.5 to 1.6, and it predicted the changes between one laboratory's films no better than assuming none. In–Zn and In–Ga–Zn oxides read 0.45 to 0.75, and no oxide of Hf or Zr could be checked. Other temperatures are nearly unchecked, and the cold values can be much lower still, as Si₃N₄'s was at 100 K.", "at_300_k_w_per_m_k": 0.966, "along_x_y_and_z_at_300_k_w_per_m_k": [0.963, 0.987, 0.947], "by_temperature_w_per_m_k": {"100 K": 0.409, "150 K": 0.608, "200 K": 0.765, "250 K": 0.881, "300 K": 0.966, "400 K": 1.07, "500 K": 1.14, "600 K": 1.17}}, "dielectric_response": {"method": "Perturbation theory in r²SCAN+rVV10 by our DFT code, on a shifted 2×2×2 mesh, with the ions' part from the harmonic modes at Γ. One soft mode can dominate that part in a cell.", "known_error": "These weren't themselves checked against measurements. In 356 oxide cells both constants were a median 2% above those of a method in VASP, whose static constant erred by about 25% against measured oxides. That one was 1.6 to 1.8 times too high for five of nine films with much La or Zr, and only 0.4 to 0.6 of the four highest measured constants, those of Nb₂O₅, SrTa₂O₆, LaLuO₃ and a bismuth borate.", "electronic_dielectric_constant": 4.03, "static_dielectric_constant": 19.0, "mean_born_charges_e": {"Al": 3.03, "Hf": 4.87, "O": -2.32, "Zr": 4.99}}, "run_times": ["r²SCAN+rVV10 relaxation, perturbation theory with a field and Allen–Feldman sums in our DFT code (101 atoms): 601 s on 16 vCPUs (AMD EPYC)."]}